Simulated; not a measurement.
{"formula": "MnAu3Zn4", "space_group": "C2/m", "property": "plasma frequency and Fermi velocity", "method": {"name": "r²SCAN", "program": "The DFT code and BoltzTraP2 26.3.1", "known_error": "In our tests on 28 metals, its plasma frequencies missed the measured ones by 13% in the median and were mostly too high, most of all in the magnets Fe and FeSn, at 1.7 and 2.6 times the measured."}, "notes": ["BoltzTraP2 interpolated the bands from 10167 irreducible k-points. The sums over the Fermi surface are at 300 K, without spin–orbit coupling. The plasma frequency is Drude's, unscreened. All electrons are taken to have one mean free path λ, which isn't calculated. Correlations that make electrons heavier are left out.", "These are the figures of the magnetic order that is given, and can change much with that order.", "The remaining notes are on the crystal's structure and ground state.", "r²SCAN can give a metal moments that are too large, or that the real one lacks, and can choose the wrong order."], "values": {"plasma_frequency_eV": 4.8, "rms_fermi_velocity_1e5_m_per_s": 6.96, "resistivity_times_mean_free_path_1e-16_ohm_m2": 15.9, "lowest_plasma_frequency_eV": 4.42, "highest_plasma_frequency_eV": 5.05, "resistivity_times_mean_free_path_along_best_axis_1e-16_ohm_m2": 14.1, "resistivity_times_mean_free_path_along_worst_axis_1e-16_ohm_m2": 19.2}, "structure": {"cell": {"a": 18.041, "b": 2.945, "c": 4.881, "beta": 105.67}, "sites": [["Mn", "2a", 0, 0, 0], ["Au", "2d", 0, 0.5, 0.5], ["Au", "4i", 0.2549, 0, 0.2539], ["Zn", "4i", 0.1237, 0, 0.4518], ["Zn", "4i", 0.3751, 0, 0.0265]], "relaxed_in": "r²SCAN", "starting_structure": "a calculated one from the Alexandria database"}, "ground_state": {"method": "r²SCAN", "program": "dft", "energy_above_hull_meV_per_atom": 76, "magnetic_order": "antiferromagnetic"}, "notes_on_the_results": {"notes": ["The plasma frequency is 5.05 eV along b, 4.90 at 8° from c and 4.42 at 8° from the normal to the bc plane, with a root mean square of 4.80. On their own k-mesh, these sums have 0.28 states per eV and atom at the Fermi level.", "The resistivity times λ is 14.1 × 10⁻¹⁶ Ω m² along b, 15.3 at 2° from c and 19.2 at 2° from the normal to the bc plane, with a harmonic mean of 15.9."]}, "run_times": {"this_property": ["r²SCAN single point with band energies, 40 runs (16 atoms, 400 k-points, spin-polarised): from 64 s to 4.1 min (both of those: bands at 442 k-points) on 16 vCPUs, summing to 98 min.", "BoltzTraP2, band interpolation and Boltzmann transport, 3 runs (16 atoms, 18 bands): from 11 s (148 irreducible k-points) to 29 s (1,156 irreducible k-points) on 4 vCPUs, summing to 51 s.", "BoltzTraP2, band interpolation and Boltzmann transport, 2 runs (16 atoms, 18 bands): 27 s (3,470 irreducible k-points) and 5.8 min (10,167 irreducible k-points) on 32 vCPUs.", "Together these used 30 vCPU-hours."]}}